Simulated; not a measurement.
{"formula": "La2Mg16Sn", "space_group": "R3m", "property": "Mössbauer parameters", "of": {"nucleus": "119Sn"}, "method": {"name": "r²SCAN", "program": "dft", "known_error": "In our tests its isomer shifts missed 27 measured ones by 0.12 mm/s on average, and its splittings were typically a quarter off, and too large for tin(II)."}, "notes": ["The parameters are for atoms at rest. Velocities are for the γ ray of 23.87 keV. The splitting has the sign of eQVzz, for the excited level's tabulated quadrupole moment Q of −132 mb (Stone, IAEA, INDC(NDS)-0833, 2021).", "The isomer shift is against CaSnO₃ or SnO₂, from the density at the nucleus by a straight line that is fitted to the measured shifts of 27 sites. How well it ranks similar crystals hasn't been tested.", "Spin–orbit coupling is left out, which can move the gradients at and beside Sn. In our tests it moved some heavy elements' by next to nothing, and Bi's in Bi₂Se₃ by over half."], "structure": {"cell": {"a": 10.329, "c": 15.183}, "sites": [["La", "3a", 0, 0, 0], ["La", "3a", 0, 0, 0.3443], ["Mg", "3a", 0, 0, 0.5811], ["Mg", "9b", 0.1646, 0.8354, 0.1601], ["Mg", "9b", 0.1653, 0.8347, 0.5056], ["Mg", "9b", 0.1715, 0.8285, 0.8509], ["Mg", "18c", 0.0297, 0.3628, 0.3386], ["Sn", "3a", 0, 0, 0.7751]], "relaxed_in": "r²SCAN", "starting_structure": "a calculated one from the Alexandria database"}, "values": {"sites": {"Sn": {"isomer_shift_mm_per_s": 2.1, "quadrupole_splitting_mm_per_s": 1.0, "Vzz_1e21_V_per_m2": -12.0, "asymmetry": 0, "Vzz_axis": "along c (towards a neighbouring Mg)"}}}, "ground_state": {"method": "r²SCAN", "program": "dft", "energy_above_hull_meV_per_atom": 31, "magnetic_order": "none"}, "notes_on_the_results": {"notes": ["By Löwdin's projections, Sn's valence shell holds 1.77 s and 4.08 p electrons, of which the p orbital along the axis of Vzz holds 1.37 electrons, and the two across it 1.35 each on average. These counts move charge from anions to cations, so they compare only between sites with like neighbours, and to about 0.03 electron. In our tests an imbalance of under 0.2 electron followed the gradient poorly. In a few test crystals an s electron was worth about +3.6 mm/s of shift, and a p electron −0.4."]}, "run_times": {"this_property": ["r²SCAN single point with electric field gradients, 2 runs (19 atoms): 16 s (200 k-points) and 32 s (500 k-points) on 16 vCPUs (AMD EPYC).", "r²SCAN single point (19 atoms, 200 k-points): 23 s on 16 vCPUs (AMD EPYC).", "Together these used 19 vCPU-minutes."]}}